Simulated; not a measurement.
{"formula": "Sr2FeAuO6", "space_group": "C2/m", "property": "Mössbauer parameters", "of": {"nucleus": "197Au"}, "method": {"name": "r²SCAN", "program": "dft", "known_error": "Those of linear gold(I) were 11 to 38% too small, and those of square-planar gold(III) up to 1.9 mm/s off, most of all where the measured one is near zero. These runs use the DFT code's usual PAW data, as the ground state did."}, "notes": ["Those differ slightly, which adds to the error of any difference between the runs, and can by itself fail a check.", "The hyperfine field rests on the calculated magnetic order, leaves out its orbital and dipolar parts, which can be as large, and isn't given as a value. It has hardly been tested at this nucleus, and may be several times off.", "Spin–orbit coupling is left out, which can move the gradients at and beside Au. In our tests it moved some heavy elements' by next to nothing, and Bi's in Bi₂Se₃ by over half.", "The gradients are those of the magnetic state, whose order, uneven filling of the orbitals or slight distortion can give a site a gradient or an asymmetry that the structure's symmetry forbids.", "The remaining notes are on the crystal's structure and ground state.", "In our tests on oxides, the gap in r²SCAN with a U missed measured ones by 0.5 eV on average, and was about as often too wide as too narrow.", "r²SCAN+U can choose the wrong magnetic order, or give one to a crystal that really has none."], "values": {"sites": {"Au": {"isomer_shift_mm_per_s": null, "quadrupole_splitting_mm_per_s": -0.16, "Vzz_1e21_V_per_m2": -1.4, "asymmetry": 0.57, "Vzz_axis": "at 50° to its shortest bond (to O)", "contact_hyperfine_field_T": null}}}, "structure": {"cell": {"a": 9.668, "b": 5.559, "c": 5.653, "beta": 125.79}, "sites": [["Sr", "4i", 0.2501, 0, 0.7536], ["Fe", "2a", 0, 0, 0], ["Au", "2d", 0, 0.5, 0.5], ["O", "4i", 0.2474, 0, 0.3094], ["O", "8j", 0.0341, 0.2484, 0.7862]], "relaxed_in": "r²SCAN+U (U = 2.5 eV on Fe)", "starting_structure": "a calculated one from the Alexandria database"}, "ground_state": {"method": "r²SCAN+U", "program": "dft", "energy_above_hull_meV_per_atom": 73, "magnetic_order": "antiferromagnetic"}, "notes_on_the_results": {"notes": ["The parameters are for atoms at rest. Velocities are for the γ ray of 77.3 keV. They are calculated without the U, on the structure and in the magnetic order that r²SCAN+U gave. The splitting has the sign of eQVzz, for the ground level's tabulated quadrupole moment Q of +547 mb (Stone, IAEA, INDC(NDS)-0833, 2021).", "At Au the isomer shift comes out as +0.67 mm/s.", "At Au the calculation gives a contact hyperfine field of zero.", "By Löwdin's projections in the DFT code, Au's d orbitals hold 8.62 electrons, and dxy + dx²−y² − (dxz + dyz)/2 − dz² is +0.02, with z along the axis of Vzz. These counts move charge from anions to cations, so they compare only between sites with like neighbours, and to about 0.03 electron. A positive imbalance makes Vzz more positive, but uneven p orbitals, which aren't counted, often outweigh it.", "The isomer shift is against a source in Pt, from the density at the nucleus by a straight line that is fitted to the measured shifts of 12 sites. It misses those by nearly a fifth of their range, so the shift isn't given as a value.", "The remaining notes are on the crystal's structure and ground state.", "The crystal's relaxation began in space group R-3 with 10 atoms in the primitive cell, and didn't keep that symmetry."]}, "run_times": {"this_property": ["r²SCAN single point with electric field gradients (20 atoms, 168 k-points, spin-polarised): 37 s on 16 vCPUs (Intel Xeon).", "r²SCAN single point, 2 runs (20 atoms, spin-polarised): 10 s (32 k-points) and 36 s (168 k-points) on 16 vCPUs (AMD EPYC).", "r²SCAN single point (20 atoms, 168 k-points, spin-polarised): 66 s on 16 vCPUs (AMD EPYC).", "Together these used 40 vCPU-minutes."]}}